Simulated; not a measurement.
{"formula": "K2Ta4O11", "space_group": "R-3c", "property": "Bader charges", "method": {"name": "r²SCAN, with Bader's analysis of the density", "program": "our DFT code", "known_error": "In our tests on over 100 crystals, our DFT code's and VASP's mean charges of an element differed by 0.01 e in the median, and by about 0.3 e at most, in perchlorates, where our DFT code's match a calculation with all the electrons."}, "notes": ["A Bader charge is not an oxidation state: in a salt it's usually smaller, and in an alloy it also counts how the atoms share the space.", "Our own script averages the atoms' charges, and gives any maximum of the density on a bond between two like atoms of a non-metal or metalloid to those atoms.", "The values leave out spin–orbit coupling.", "The remaining notes are on the crystal's structure and ground state.", "In a wide-gap oxide of Ti, V, Nb, Ta, Mo or W, the gap in r²SCAN is typically 0 to 15% below the measured edge of absorption, by our tests.", "With spin–orbit coupling a gap in r²SCAN is usually too narrow, so it needn't be nearer the real one than the gap without."], "caution": "The crystal's structure or ground state is in some doubt; see the notes after the results.", "structure": {"cell": {"a": 6.284, "c": 36.95}, "sites": [["K", "12c", 0, 0, 0.174], ["Ta", "6b", 0, 0, 0], ["Ta", "18e", 0.3653, 0, 0.25], ["O", "12c", 0, 0, 0.0936], ["O", "18e", 0.7551, 0, 0.25], ["O", "36f", 0.0387, 0.2717, 0.5316]], "relaxed_in": "r²SCAN", "starting_structure": "a calculated one from the Materials Project"}, "values": {"mean_charges_e": {"K": 0.86, "Ta": 3.05, "O": -1.27}, "mean_basin_volumes_Å3": {"K": 17.1, "Ta": 8.9, "O": 12.8}}, "ground_state": {"method": "r²SCAN", "program": "our DFT code", "energy_above_hull_meV_per_atom": 0, "magnetic_order": "none"}, "notes_on_the_results": {"notes": ["The remaining notes are on the crystal's structure and ground state.", "The ground state's band edges weren't searched for again with spin–orbit coupling, so its gap with that may be too wide."]}, "run_times": {"this_property": ["Our DFT code, r²SCAN single point with Bader charges (34 atoms, 100 k-points): 17 s on 16 vCPUs (AMD EPYC)."]}}